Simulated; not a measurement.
{"formula": "MnCoRh4Ga2", "space_group": "P4/mmm", "property": "magnetic ground state among collinear orders", "method": {"name": "r²SCAN", "program": "dft", "known_error": "On metals of V to Ni other than oxides and halides in our tests, it told rightly whether a magnet has a net moment or is an antiferromagnet in 82 of 96, made strong magnets' net moments 14% too large on average, and gave moments to 13 of 22 that have no magnetic order. Its competing phases and elements may have used any of our builds. Put on one zero, their energies agreed within 0.13 meV per atom in nine of ten, but about one magnetic run in fifty ended in another state."}, "notes": ["The moments are spins alone, and a site's is that within a sphere whose radius is about 0.4 of its atom's shortest bond.", "A label such as Ga2 counts that element's sites, in the structure's order.", "Moments that are too large can reverse the polarisation's sign, as they do in iron.", "r²SCAN puts the magnetic metals Cr, Fe and Co too low in energy beside many of their compounds, so one that has been made can seem unstable, most of all where that element is among its competing phases.", "In our tests r²SCAN made most magnetic metals' net moments too large, a few by over half. A weak moment can be several times too large, and even a large one may not be real."], "caution": "Some of these results are doubtful; see the notes after them.", "structure": {"cell": {"a": 4.241, "c": 5.969}, "sites": [["Mn", "1a", 0, 0, 0], ["Co", "1d", 0.5, 0.5, 0.5], ["Rh", "4i", 0, 0.5, 0.255], ["Ga", "1b", 0, 0, 0.5], ["Ga", "1c", 0.5, 0.5, 0]], "relaxed_in": "r²SCAN", "starting_structure": "a calculated one from the Open Quantum Materials Database"}, "values": {"magnetic_order": "ferromagnetic", "kind_of_order_is_decided_in_this_method": true, "net_moment_μB_per_formula_unit": 7.96, "magnetisation_T": 0.86, "site_moments_μB": {"Mn": 3.87, "Co": 2.3, "Rh": 0.5, "Ga2": -0.04}, "spin_polarisation_at_fermi_level_percent": -28, "list_of_orders": [{"order": "parallel spins", "energy_meV_per_magnetic_atom": 0}, {"order": "spins opposed in half of the Co–Mn pairs at 4.23 Å, none of the Mn–Mn pairs at 4.24 Å and all at 5.97 Å", "energy_meV_per_magnetic_atom": 78}, {"order": "spins opposed in half of the Co–Mn pairs at 4.23 Å, all of the Mn–Mn pairs at 4.24 Å and none at 5.97 Å", "energy_meV_per_magnetic_atom": 83}, {"order": "Co opposed to Mn (spins opposed in all of the Co–Mn pairs at 4.23 Å, none of the Mn–Mn pairs at 4.24 Å and none at 5.97 Å)", "energy_meV_per_magnetic_atom": 119}]}, "ground_state": {"method": "r²SCAN", "program": "dft", "energy_above_hull_meV_per_atom": 10}, "notes_on_the_results": {"notes": ["By their coarse meshes of k-points, the list's energies can be several meV off.", "The polarisation is averaged over about 0.1 eV, and is negative since it favours the minority spin.", "This is the lowest state found from ten collinear starts. The list's distances and energies, per Mn or Co atom, are from rougher runs with fewer k-points, on the structure relaxed from parallel spins. With the two compared states relaxed and with the full k-points, the best other state lies 73 meV per Mn or Co atom higher. The list leaves out further states, from +88 up."]}}